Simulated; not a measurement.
{"formula": "Tb3ONSe2", "space_group": "C2/m", "property": "point defect", "of": {"defect": "interstitial H"}, "method": {"name": "HSE06 supercell at one k-point, with the atoms held where r²SCAN left them after a search in PBEsol, and corrected for its size", "program": "VASP 6.6.1, with our DFT code for the band gap and the permittivities, and pydefect 0.10.1 for the correction", "known_error": "Hydrogen's levels were 0.09 eV from measured ones on average in eight semiconductors."}, "notes": ["Charges from +1 to −1 were calculated, in a supercell of 56 atoms whose images lie 9.7 Å apart. There, at one mean-value k-point, away from Γ, VASP relaxed twelve defect structures with PBEsol, and then, with r²SCAN, the best at each charge that the defect held. A relaxation stops, often at its first step in the second functional, once it is predicted to gain under 4 meV more in the first or 8 meV in the second, and that gain is counted. One that runs out of steps may have up to 50 meV left. The size correction (after Kumagai and Oba) uses a static permittivity of 13.0 to 16.6 by axis.", "Only its likeliest places were calculated, so a lower one may have been missed. Only the nearest neighbours are listed, so longer bonds may be left out.", "The remaining notes are on the crystal's structure and ground state.", "Tb is calculated as trivalent, with its 4f electrons held in the core, so their moment and levels are left out. Its PAW file is pslibrary's, regenerated with an added f projector that was set by agreement with VASP.", "Tb's filled 4f level can really lie above the anions' bands, and narrow the gap greatly.", "The gap in r²SCAN is usually too narrow, unless a real 4f level lies inside it."], "caution": "Some of these results are doubtful; see the notes after them.", "structure": {"cell": {"a": 15.548, "b": 3.914, "c": 9.753, "beta": 98.17}, "sites": [["Tb", "4i", 0.0476, 0, 0.2586], ["Tb", "4i", 0.1943, 0, 0.675], ["Tb", "4i", 0.3926, 0, 0.0555], ["O", "4i", 0.4627, 0, 0.8623], ["N", "4i", 0.0952, 0, 0.811], ["Se", "4i", 0.2141, 0, 0.1497], ["Se", "4i", 0.3702, 0, 0.5289]], "relaxed_in": "r²SCAN", "starting_structure": "a calculated one from the Materials Project"}, "values": {"host_band_gap_eV": 2.94, "stable_charges": [1, -1], "transition_levels": [{"charges": "+1/-1", "above_valence_band_eV": 2.18, "below_conduction_band_eV": 0.75}]}, "ground_state": {"method": "r²SCAN", "program": "our DFT code", "energy_above_hull_meV_per_atom": 2, "magnetic_order_without_4f_moments": "none"}, "notes_on_the_results": {"notes": ["VASP then ran HSE06 on three of the defect's structures and on the perfect cell, with the atoms held. Those are the states that were stable in r²SCAN or might become so, and the hybrid hasn't tested any other charge. The valence-band top is the perfect cell's highest level, moved by r²SCAN's step from its k-point to the true top, and the gap of 2.9 eV is HSE06's by our DFT code. The 4f electrons of Tb are held in the core, so any band edge, level or trapping that they would bring is left out.", "As the Fermi level rises through the gap, the defect's charge goes from +1 to −1. (+1/−1) lies 2.18 eV above the valence-band top and 0.75 eV below the conduction-band bottom. It takes more than one electron at once (negative U), and there the charge 0 lies 0.69 eV higher by a hydrogen-like estimate.", "Counting from the valence-band top, the study from r²SCAN's energies, in the same gap, has (+1/−1) at 2.08 eV.", "At a charge of +1, it has 1 N at 1.05 Å. At a charge of −1, it has 2 Tb at 2.22 to 2.26 Å and 1 N at 2.66 Å.", "HSE06 often makes so wide a gap too narrow, by a few tenths of an eV or, in the widest, by over 2 eV, so levels may lie further from one edge or both than is given, and one just inside the true gap may be missed."]}, "run_times": {"this_property": ["Our DFT code, r²SCAN single point (14 atoms, 36 k-points): 11 s on 4 vCPUs (AMD EPYC).", "Our DFT code, HSE06 single point with band energies (14 atoms, 36 k-points, bands at 2 k-points): 2.6 min on 16 vCPUs (AMD EPYC).", "Our DFT code, r²SCAN single point with band energies (14 atoms, 81 k-points, bands at 4 k-points): 24 s on 4 vCPUs (AMD EPYC).", "Our DFT code, r²SCAN DFPT Γ-point phonons, permittivity and Born charges with their ground state (14 atoms, 60 k-points, 768-point k-mesh for the field's response in a reduced basis): 24 min on 16 vCPUs (AMD EPYC).", "pydefect, finite-size charge corrections, 14 runs: 2 s each on 4 vCPUs, summing to 28 s.", "Its runs, timed or not, include those on the perfect crystal, and the semilocal search for the defect's structures."]}}